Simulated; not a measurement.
{"formula": "NiRhBi2", "space_group": "P-3m1", "property": "plasma frequency and Fermi velocity", "method": {"name": "r²SCAN", "program": "The DFT code and BoltzTraP2 26.3.1", "known_error": "In our tests on 28 metals, its plasma frequencies missed the measured ones by 13% in the median and were mostly too high, most of all in the magnets Fe and FeSn, at 1.7 and 2.6 times the measured."}, "notes": ["BoltzTraP2 interpolated the bands from 290 irreducible k-points. The sums over the Fermi surface are at 300 K, without spin–orbit coupling. The plasma frequency is Drude's, unscreened. All electrons are taken to have one mean free path λ, which isn't calculated. Correlations that make electrons heavier are left out."], "structure": {"cell": {"a": 4.147, "c": 5.416}, "sites": [["Ni", "1a", 0, 0, 0], ["Rh", "1b", 0, 0, 0.5], ["Bi", "2d", "1/3", "2/3", 0.2427]], "relaxed_in": "r²SCAN", "starting_structure": "a calculated one, made by putting other elements into a structure from the Materials Project or the Crystallography Open Database and relaxing it with the learned potential PET-OMat"}, "values": {"plasma_frequency_eV": 6.05, "rms_fermi_velocity_1e5_m_per_s": 6.92, "resistivity_times_mean_free_path_1e-16_ohm_m2": 9.86, "lowest_plasma_frequency_eV": 4.98, "highest_plasma_frequency_eV": 6.51, "resistivity_times_mean_free_path_along_best_axis_1e-16_ohm_m2": 8.52, "resistivity_times_mean_free_path_along_worst_axis_1e-16_ohm_m2": 14.4}, "ground_state": {"method": "r²SCAN", "program": "dft", "energy_above_hull_meV_per_atom": 83, "magnetic_order": "none"}, "notes_on_the_results": {"notes": ["The plasma frequency is 6.51 eV in the ab plane and 4.98 along c, with a root mean square of 6.05. On their own k-mesh, these sums have 0.59 states per eV and atom at the Fermi level.", "The resistivity times λ is 8.52 × 10⁻¹⁶ Ω m² in the ab plane and 14.4 along c, with a harmonic mean of 9.86."]}, "run_times": {"this_property": ["r²SCAN single point with band energies, 3 runs (4 atoms, 800 k-points): from 8 s (bands at 101 k-points) to 12 s (bands at 320 k-points) on 4 vCPUs (AMD EPYC), summing to 30 s.", "BoltzTraP2, band interpolation and Boltzmann transport, 2 runs (4 atoms, 4 bands): 10 s (101 irreducible k-points) and 11 s (290 irreducible k-points) on 4 vCPUs (AMD EPYC).", "Together these used 3.4 vCPU-minutes."]}}